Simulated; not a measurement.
{"formula": "SrScSi4N7", "space_group": "P6_3mc", "property": "quasiparticle band gap", "method": {"name": "G₀W₀ from r²SCAN, without phonons or spin–orbit coupling, but for the values that name the coupling", "program": "dft", "known_error": "In our tests on 44 semiconductors without heavy atoms, none an oxide, G₀W₀ from r²SCAN missed the measured band gap by 0.15 eV on average, and was more often too wide."}, "notes": ["Those differ slightly, which adds to the error of any difference between the runs, and can by itself fail a check.", "For the gap with spin–orbit coupling, each band edge is moved as the coupling moves it in r²SCAN.", "Excitons absorb light below this gap: by some tens of meV in a covalent semiconductor, by up to several tenths of an eV in an oxide, and by 1 to 4 eV where molecular ions or separate groups, such as NO₂⁻ or VO₄³⁻, hold them.", "The DFT code gives the quasiparticle levels, and our own scripts extrapolate them in plane waves and k-points and interpolate them onto a denser mesh of k-points."], "values": {"band_gap_eV": 4.98, "gap_type": "indirect", "valence_top_at": "M", "conduction_bottom_at": "Γ", "least_direct_gap_eV": 5.1, "least_direct_gap_at": "Γ", "numerical_error_eV": 0.08, "quasiparticle_weight_at_valence_top": 0.79, "quasiparticle_weight_at_conduction_bottom": 0.83, "gap_between_the_same_states_in_r²SCAN_eV": 3.65, "gap_between_the_same_states_with_bare_exchange_eV": 11.6, "band_gap_with_spin_orbit_eV": 4.98, "least_direct_gap_with_spin_orbit_eV": 5.1}, "structure": {"cell": {"a": 5.898, "c": 9.603}, "sites": [["Sr", "2b", "1/3", "2/3", 0], ["Sc", "2b", "1/3", "2/3", 0.3727], ["Si", "2a", 0, 0, 0.4463], ["Si", "6c", 0.1737, 0.8263, 0.6826], ["N", "2a", 0, 0, 0.2546], ["N", "6c", 0.1572, 0.8428, 0.5051], ["N", "6c", 0.4921, 0.5079, 0.7393]], "relaxed_in": "r²SCAN", "starting_structure": "a calculated one from the Materials Cloud three-dimensional crystals database, as copied in the data set Massive Atomic Diversity"}, "ground_state": {"method": "r²SCAN", "program": "dft", "energy_above_hull_meV_per_atom": 0, "band_gap_eV": 3.56, "magnetic_order": "none"}, "notes_on_the_results": {"notes": ["In r²SCAN, G₀W₀'s two edge states lie 0.09 eV farther apart than r²SCAN's own band edges.", "On 32 k-points, with the screening and the empty bands cut off at 100 eV, G₀W₀'s gap is an unconverged 4.51 eV. Extrapolating the mesh, from 18 and 32 points, changes that by +0.01 eV. Extrapolating the basis, by runs with harder PAW files and cutoffs of up to 260 eV on a coarser mesh, and by a remainder that is fitted to higher cutoffs in small cells, changes it by +0.46 eV. The numerical error is about ±0.08 eV, mostly from the basis.", "Spin–orbit coupling changes r²SCAN's gap by under 0.02 eV."]}, "run_times": {"this_property": ["G₀W₀@r²SCAN quasiparticle energies with their ground state, 2 runs (26 atoms, 729 bands, 100 eV screening cutoff): 19 s (4 k-points) and 2.4 min (18 k-points) on 4 vCPUs (Intel Xeon).", "G₀W₀@r²SCAN quasiparticle energies with their ground state (26 atoms, 32 k-points, 729 bands, 100 eV screening cutoff): 50 s on 16 vCPUs (AMD EPYC).", "G₀W₀@r²SCAN quasiparticle energies with their ground state, 2 runs (26 atoms, 4 k-points): 2.0 min (779 bands, 105 eV screening cutoff) and 5.7 min (1,464 bands, 165 eV screening cutoff) on 4 vCPUs (AMD EPYC).", "G₀W₀@r²SCAN quasiparticle energies with their ground state (26 atoms, 4 k-points, 2,826 bands, 260 eV screening cutoff): 8.9 min on 16 vCPUs (AMD EPYC).", "r²SCAN single point with band energies (26 atoms, 48 k-points, bands at 8 k-points): 19 s on 4 vCPUs (Intel Xeon Platinum 8488C).", "r²SCAN+SOC single point with band energies (26 atoms, 48 k-points, with a search for the band edges over many further k-points): 20 s on 16 vCPUs (AMD EPYC).", "Together these used 3.4 vCPU-hours."]}}